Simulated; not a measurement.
{"formula": "Ba2CuF6", "space_group": "I4/mmm", "property": "electric field gradients and quadrupole couplings", "method": {"name": "r²SCAN", "program": "dft", "known_error": "In our tests on 74 crystals, none a known magnet or with a U, 83 quadrupole couplings lay typically 10% from the measured ones, but small ones can be far off, and in four salts with nearly degenerate d orbitals Fe's Mössbauer splittings were mostly 1.6 to 3 times too large."}, "notes": ["The gradients are for atoms at rest. Vzz is the tensor's principal value of largest size. A coupling is the size of eQVzz/h, for the isotope's tabulated quadrupole moment Q (Stone, IAEA, INDC(NDS)-0833, 2021). A site's number counts its element's sites in the structure's order.", "The remaining notes are on the crystal's structure and ground state.", "A measured crystal that otherwise matches it is reported with a distortion to a lower symmetry, which the calculated one lacks.", "A real form can lie above another if it is made at high pressure or temperature. DFT can also misrank two forms, as r²SCAN puts rutile above anatase, and hcp Co above bcc.", "r²SCAN can choose the wrong magnetic order, or give one to a crystal that really has none."], "caution": "The crystal's structure or ground state is in some doubt; see the notes after the results.", "structure": {"cell": {"a": 4.181, "c": 15.354}, "sites": [["Ba", "4e", 0, 0, 0.352], ["Cu", "2a", 0, 0, 0], ["F", "4c", 0, 0.5, 0], ["F", "4d", 0, 0.5, 0.25], ["F", "4e", 0, 0, 0.1206]], "relaxed_in": "r²SCAN", "starting_structure": "a calculated one from the Materials Project"}, "values": {"sites": {"Ba": {"Vzz_1e21_V_per_m2": 0.85, "asymmetry": 0.05, "isotope": "137Ba", "quadrupole_coupling_size_MHz": 4.87, "highest_NQR_line_MHz": 2.44}, "Cu": {"Vzz_1e21_V_per_m2": 21.4, "asymmetry": 0.09, "Vzz_axis": "along c (towards a neighbouring F)", "isotope": "63Cu", "quadrupole_coupling_size_MHz": 114, "highest_NQR_line_MHz": 57.0}, "F1": {"Vzz_1e21_V_per_m2": 7.21, "asymmetry": 0.07}, "F2": {"Vzz_1e21_V_per_m2": 0.89, "asymmetry": 0.03}, "F3": {"Vzz_1e21_V_per_m2": 7.88, "asymmetry": 0.01}}}, "ground_state": {"method": "r²SCAN", "program": "dft", "energy_above_hull_meV_per_atom": 12, "magnetic_order": "antiferromagnetic"}, "notes_on_the_results": {"notes": ["By Löwdin's projections, Cu's d orbitals hold 9.21 electrons, and dxy + dx²−y² − (dxz + dyz)/2 − dz² is +0.72, with z along the axis of Vzz. These counts move charge from anions to cations, so they compare only between sites with like neighbours, and to about 0.03 electron. A positive imbalance makes Vzz more positive, but uneven p orbitals, which aren't counted, often outweigh it.", "The gradients are those of the magnetic state, whose order, uneven filling of the orbitals or slight distortion can give a site a gradient or an asymmetry that the structure's symmetry forbids. Where it makes a site's atoms differ, the largest is given. Vzz runs from +6.73 to +7.21 at F1. An NQR line leaves out the hyperfine field of that order, which would split it.", "The remaining notes are on the crystal's structure and ground state.", "The crystal lies 12 meV per atom above another structure of this formula, a measured one (COD 7221242) in space group Cmce.", "Without a U, the gap in r²SCAN of a compound with moments on an open d shell can be several times too narrow."]}, "run_times": {"this_property": ["r²SCAN single point with electric field gradients (18 atoms, 400 k-points, spin-polarised): 41 s on 16 vCPUs (AMD EPYC).", "r²SCAN single point (18 atoms, 400 k-points, spin-polarised): 69 s on 16 vCPUs (AMD EPYC).", "Together these used 29 vCPU-minutes."]}}